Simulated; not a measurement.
{"material": "amorphous SiO₂/largely crystalline HfO₂ with an oxide layer of 50% Lu and 50% Mo", "family": "dipole layers between amorphous silica and largely crystalline hafnia", "design": {"dopant": "Lu", "codopant": "Mo", "share": 50}, "added_cations_1e14_per_cm2": {"Lu": 3.63, "Mo": 3.63}, "method": "Learned potentials made this structure. NEP89 quenched the two films, and PET-MAD relaxed them, and then, with every mass set to 25 u, melted the middle of the stack at 5000 K, held it at 3200 K for 4.5 ps, cooled it to 1400 K in 9 ps and then to 100 K, and relaxed it. r²SCAN at 500 eV (PAW, Γ point, dipole correction) then relaxed it for up to 12 steps, towards 0.12 eV/Å. Atoms tagged 0 stayed where the potentials put them, and those tagged 2 moved as one body. The undoped stacks' and crystalline oxides' values were calculated beforehand in the DFT code, with the same PAW files. A threshold shift is the vacuum step of a blank, which is the same stack with a layer of HfO₂, less this stack's.", "check_against_measurements": "This method missed its check: for six elements, differences between mean shifts were 0.32 V off, where 0.25 was allowed and predicting no change gives 0.44. That supports a large change's direction, and not its size. The other quantities are unchecked. No measured shift was compared for Lu. No measured shift was compared for Mo.", "limits": "There is no silicon channel, gate metal or fixed charge, and the layer was put at the interface by hand. The potentials have no explicit long-range electrostatics. PET-MAD's energies favour large dipoles more than r²SCAN's do, so it probably exaggerates differences between layers. The slab's free faces can set its gap. The melt's height is fixed by an assumed volume for each oxide, which the added thickness mostly repeats.", "note": "This is one small glass. Its step scatters from glass to glass by 0.6 to 1.2 V, depending on the layer, so only the mean of many is a prediction. A state's shares are as the DFT code divides it among the atoms, and another division would give other shares.", "zero_of_the_shifts": "The blank only adds HfO₂ to HfO₂, which should shift nothing, yet its vacuum step lies 0.26 ± 0.05 V from that of the stack with no layer, for an unknown cause. So the zero of these shifts is unsure by about that much, and those from the blank were mostly more negative than the measured ones. This layer's mean shift is negative from the blank and positive from the stack with no layer, so the calculation doesn't show which way it moves a threshold.", "threshold_shift_of_all_cells_V": {"mean": -0.122, "standard_error": 0.081, "cells": 127, "mean_from_the_stack_with_no_layer": 0.147}, "r2SCAN": {"vacuum_step_hafnia_less_silica_eV": -1.465, "slab_gap_eV": 2.048, "highest_filled_state_shares": {"O": 0.94, "Si": 0.0, "Hf": 0.05, "Lu": 0.0, "Mo": 0.01}, "lowest_empty_state_shares": {"O": 0.37, "Si": 0.01, "Hf": 0.03, "Lu": 0.0, "Mo": 0.59}, "threshold_shift_V": 0.731, "largest_force_left_eV_per_angstrom": 0.088, "dopants": {"Lu": {"effective_coordination_number": 4.59, "oxygen_bond_angstrom": 2.176, "share_of_its_oxygens_on_Si": 0.4, "share_of_its_oxygens_on_Hf": 0.45}, "Mo": {"effective_coordination_number": 4.38, "oxygen_bond_angstrom": 1.83, "share_of_its_oxygens_on_Si": 0.14, "share_of_its_oxygens_on_Hf": 0.67}}, "Si_O_Si_bridges": 43, "oxygens_on_one_Si": 10, "O_O_bonds": 0}, "structure_from_the_learned_potentials": {"cell_angstrom": [10.5, 10.5, 30.0], "elements": "O O Si O O O O O O O Si O O O Si Si O O Si Si O O Si Si O O Si O Si Si O Si Si Si Si Si O Si Si O Si O Si O O O O O Si O O O O O O Si O O O O O O O Si O O Si O O O O O O Hf Hf Hf O O O Hf O O O O O Hf O O O Hf Hf Hf O O O Hf O O O O O Hf O O O O O O O Hf O O O O Hf O Hf O O Hf Hf O O O Hf O O O O O Hf O Hf Hf Hf Hf O Hf O O O Hf O Hf O O Lu O O O Mo O O Lu O Mo Mo O Lu Lu O O O O Mo O O O O O", "tags": "10100010110100101111011010000011100011111111101011110000100000100001011122112221211122111112122221211212212122121111121221112222222111121112222111111111111111111111111111", "positions_angstrom": [[8.544, 8.707, 10.222], [10.096, 2.97, 6.226], [1.223, 9.53, 11.307], [10.276, 7.886, 8.349], [8.275, 9.634, 7.705], [0.673, 5.413, 7.467], [8.166, 4.881, 10.552], [6.567, 9.819, 5.56], [1.359, 6.49, 9.895], [3.502, 2.322, 11.377], [7.968, 6.648, 6.574], [5.082, 9.595, 13.68], [10.433, 0.871, 7.77], [6.603, 4.826, 8.567], [8.812, 8.834, 11.839], [10.237, 1.318, 6.215], [7.453, 8.946, 18.167], [1.269, 2.543, 12.769], [10.118, 2.524, 12.92], [1.812, 5.168, 10.673], [8.426, 7.992, 5.719], [4.899, 5.366, 13.681], [6.159, 10.152, 12.58], [3.906, 7.888, 8.125], [4.597, 7.302, 12.025], [9.047, 0.356, 5.591], [1.273, 0.52, 8.601], [5.052, 3.951, 6.745], [8.095, 9.594, 6.092], [8.754, 8.41, 8.657], [5.447, 4.912, 11.086], [5.25, 8.058, 10.737], [3.128, 2.686, 9.823], [2.573, 0.771, 6.061], [4.541, 2.48, 7.196], [5.128, 10.182, 6.226], [10.231, 9.604, 11.904], [2.598, 1.662, 12.57], [10.318, 0.132, 14.793], [1.372, 10.05, 14.67], [6.683, 5.418, 10.107], [0.203, 1.271, 15.98], [4.443, 5.65, 12.174], [2.66, 4.217, 9.67], [2.845, 5.362, 11.92], [2.347, 10.496, 7.497], [9.783, 3.596, 14.081], [4.578, 6.407, 7.976], [9.48, 3.916, 10.324], [0.35, 4.535, 10.953], [6.426, 7.05, 10.237], [9.37, 2.672, 11.43], [7.896, 7.128, 8.144], [5.435, 1.147, 6.908], [3.135, 2.264, 6.4], [9.962, 4.317, 7.188], [7.721, 9.838, 12.548], [4.354, 2.448, 8.802], [2.32, 7.533, 7.886], [6.473, 6.124, 6.217], [8.878, 5.3, 6.464], [1.109, 0.936, 5.38], [4.128, 8.358, 9.631], [0.96, 6.769, 8.361], [9.624, 3.639, 8.634], [4.681, 8.892, 7.111], [5.628, 5.337, 7.368], [1.834, 1.818, 9.374], [3.78, 10.468, 5.302], [2.187, 0.181, 12.03], [3.358, 1.366, 14.004], [1.113, 9.872, 9.725], [5.727, 5.627, 22.688], [6.982, 2.125, 24.269], [8.646, 7.452, 19.275], [5.785, 2.326, 20.45], [8.45, 5.629, 22.874], [5.728, 2.126, 22.687], [5.69, 0.376, 24.644], [3.525, 7.302, 19.08], [5.688, 7.382, 24.643], [1.696, 0.8, 20.632], [5.108, 2.452, 15.781], [3.077, 7.28, 14.89], [0.435, 3.878, 24.636], [9.567, 7.377, 23.162], [2.463, 8.911, 19.994], [9.934, 9.058, 19.004], [4.203, 2.058, 18.988], [3.302, 0.287, 19.4], [5.846, 9.02, 16.948], [6.984, 9.124, 24.269], [6.175, 3.434, 18.469], [3.203, 2.128, 22.883], [5.731, 9.122, 22.686], [9.565, 3.877, 23.161], [0.436, 0.377, 24.636], [6.97, 0.56, 20.09], [8.452, 9.126, 22.875], [4.491, 3.845, 21.1], [4.347, 5.348, 18.931], [4.314, 7.38, 23.174], [1.929, 7.461, 17.554], [8.132, 7.375, 24.692], [2.877, 3.877, 24.696], [4.762, 7.378, 20.797], [5.689, 3.88, 24.644], [9.87, 3.692, 21.089], [8.13, 3.877, 24.688], [1.727, 9.126, 24.269], [7.1, 5.935, 18.912], [0.435, 7.377, 24.636], [9.285, 9.512, 15.242], [6.645, 0.225, 15.8], [5.741, 5.343, 20.536], [4.632, 7.473, 17.253], [4.857, 6.362, 15.417], [0.478, 5.621, 22.68], [7.414, 7.885, 20.718], [1.728, 5.625, 24.268], [6.984, 5.627, 24.269], [9.724, 5.787, 19.02], [4.592, 0.364, 21.087], [6.476, 7.731, 15.482], [9.566, 0.378, 23.163], [3.2, 9.13, 22.883], [2.876, 0.378, 24.698], [3.201, 5.629, 22.882], [0.475, 2.125, 22.681], [8.132, 0.376, 24.691], [4.316, 0.378, 23.175], [10.069, 7.416, 20.999], [2.299, 0.899, 16.134], [0.624, 9.259, 20.616], [5.988, 9.264, 20.58], [4.317, 3.88, 23.172], [0.368, 7.038, 15.209], [4.254, 3.724, 17.576], [7.009, 3.844, 20.823], [0.477, 9.122, 22.681], [8.448, 2.126, 22.875], [1.729, 2.127, 24.268], [2.875, 7.377, 24.696], [0.455, 5.509, 20.503], [4.812, 9.396, 18.873], [2.088, 6.304, 20.003], [10.254, 3.365, 16.075], [3.374, 5.253, 16.331], [5.886, 4.829, 16.443], [8.492, 3.343, 17.281], [5.313, 0.972, 14.894], [9.782, 1.058, 13.566], [5.649, 9.58, 11.149], [8.706, 7.577, 14.837], [8.306, 5.881, 16.472], [1.731, 6.435, 16.161], [7.393, 4.737, 17.502], [10.2, 1.951, 18.963], [2.944, 8.954, 13.57], [8.727, 0.294, 18.981], [1.96, 8.255, 11.893], [0.879, 4.988, 16.762], [2.623, 2.702, 16.795], [9.738, 0.349, 20.977], [0.508, 2.288, 20.5], [2.126, 0.069, 17.845], [1.655, 3.524, 20.079], [4.179, 10.334, 16.021], [8.754, 7.532, 12.767], [6.055, 1.225, 13.173]]}, "structure_after_r2SCAN": {"cell_angstrom": [10.5, 10.5, 30.0], "elements": "O O Si O O O O O O O Si O O O Si Si O O Si Si O O Si Si O O Si O Si Si O Si Si Si Si Si O Si Si O Si O Si O O O O O Si O O O O O O Si O O O O O O O Si O O Si O O O O O O Hf Hf Hf O O O Hf O O O O O Hf O O O Hf Hf Hf O O O Hf O O O O O Hf O O O O O O O Hf O O O O Hf O Hf O O Hf Hf O O O Hf O O O O O Hf O Hf Hf Hf Hf O Hf O O O Hf O Hf O O Lu O O O Mo O O Lu O Mo Mo O Lu Lu O O O O Mo O O O O O", "tags": "10100010110100101111011010000011100011111111101011110000100000100001011122112221211122111112122221211212212122121111121221112222222111121112222111111111111111111111111111", "positions_angstrom": [[8.512, 8.774, 10.183], [10.096, 2.97, 6.226], [1.244, 9.474, 11.232], [10.276, 7.886, 8.349], [8.275, 9.634, 7.705], [0.673, 5.413, 7.467], [8.161, 4.877, 10.552], [6.567, 9.819, 5.56], [1.319, 6.492, 9.897], [3.508, 2.359, 11.334], [7.968, 6.648, 6.574], [5.181, 9.601, 13.623], [10.433, 0.871, 7.77], [6.603, 4.826, 8.567], [8.816, 8.784, 11.778], [10.237, 1.318, 6.215], [7.303, 8.933, 18.017], [1.248, 2.508, 12.696], [10.103, 2.475, 12.89], [1.784, 5.159, 10.641], [8.426, 7.992, 5.719], [4.934, 5.239, 13.532], [6.235, 10.161, 12.508], [3.906, 7.888, 8.125], [4.628, 7.281, 11.993], [9.047, 0.356, 5.591], [1.273, 0.52, 8.601], [5.052, 3.951, 6.745], [8.095, 9.594, 6.092], [8.754, 8.41, 8.657], [5.403, 4.901, 10.967], [5.283, 8.049, 10.71], [3.113, 2.706, 9.788], [2.573, 0.771, 6.061], [4.541, 2.48, 7.196], [5.128, 10.182, 6.226], [10.284, 9.43, 11.905], [2.572, 1.644, 12.456], [10.276, 0.016, 14.627], [1.347, 9.99, 14.477], [6.693, 5.417, 10.086], [0.115, 1.108, 15.846], [4.431, 5.622, 12.075], [2.621, 4.226, 9.61], [2.832, 5.352, 11.867], [2.347, 10.496, 7.497], [9.828, 3.482, 14.117], [4.578, 6.407, 7.976], [9.466, 3.906, 10.317], [0.336, 4.519, 10.948], [6.462, 7.048, 10.225], [9.343, 2.665, 11.413], [7.896, 7.128, 8.144], [5.435, 1.147, 6.908], [3.135, 2.264, 6.4], [9.962, 4.317, 7.188], [7.785, 9.824, 12.516], [4.354, 2.448, 8.802], [2.32, 7.533, 7.886], [6.473, 6.124, 6.217], [8.878, 5.3, 6.464], [1.109, 0.936, 5.38], [4.147, 8.361, 9.624], [0.96, 6.769, 8.361], [9.624, 3.639, 8.634], [4.681, 8.892, 7.111], [5.628, 5.337, 7.368], [1.828, 1.81, 9.381], [3.78, 10.468, 5.302], [2.177, 0.179, 11.888], [3.347, 1.291, 13.858], [1.054, 9.846, 9.675], [5.689, 5.636, 22.283], [6.944, 2.134, 23.865], [8.572, 7.443, 18.972], [5.761, 2.34, 20.068], [8.412, 5.638, 22.47], [5.69, 2.134, 22.282], [5.652, 0.385, 24.239], [3.454, 7.313, 18.742], [5.65, 7.391, 24.239], [1.655, 0.796, 20.312], [4.958, 2.46, 15.621], [3.12, 7.258, 14.627], [0.397, 3.886, 24.231], [9.528, 7.386, 22.758], [2.39, 8.901, 19.676], [9.838, 9.071, 18.617], [4.094, 2.043, 18.623], [3.264, 0.27, 19.097], [5.796, 9.008, 16.666], [6.946, 9.133, 23.865], [6.069, 3.417, 18.177], [3.164, 2.137, 22.479], [5.692, 9.131, 22.281], [9.526, 3.886, 22.757], [0.398, 0.386, 24.232], [6.953, 0.583, 19.706], [8.414, 9.135, 22.471], [4.459, 3.854, 20.7], [4.292, 5.36, 18.579], [4.276, 7.389, 22.769], [1.897, 7.545, 17.177], [8.093, 7.384, 24.288], [2.838, 3.886, 24.291], [4.683, 7.39, 20.436], [5.65, 3.888, 24.24], [9.824, 3.672, 20.67], [8.091, 3.886, 24.283], [1.689, 9.135, 23.864], [7.066, 5.904, 18.517], [0.396, 7.386, 24.232], [9.264, 9.372, 15.07], [6.637, 0.305, 15.733], [5.725, 5.359, 20.152], [4.591, 7.46, 16.962], [4.87, 6.325, 15.19], [0.44, 5.63, 22.275], [7.309, 7.728, 20.427], [1.69, 5.634, 23.863], [6.945, 5.636, 23.864], [9.64, 5.783, 18.655], [4.597, 0.351, 20.704], [6.501, 7.681, 15.285], [9.527, 0.387, 22.759], [3.162, 9.139, 22.479], [2.838, 0.387, 24.294], [3.162, 5.638, 22.477], [0.437, 2.134, 22.277], [8.093, 0.385, 24.286], [4.278, 0.387, 22.77], [10.011, 7.424, 20.606], [2.235, 0.879, 15.872], [0.547, 9.28, 20.212], [6.001, 9.251, 20.163], [4.278, 3.889, 22.768], [0.39, 6.955, 14.804], [4.12, 3.719, 17.292], [6.984, 3.856, 20.477], [0.439, 9.131, 22.277], [8.41, 2.135, 22.47], [1.691, 2.136, 23.863], [2.836, 7.386, 24.292], [0.392, 5.498, 20.109], [4.741, 9.391, 18.532], [2.005, 6.291, 19.592], [10.408, 3.251, 16.123], [3.311, 5.211, 16.016], [5.838, 4.764, 16.163], [8.432, 3.193, 17.092], [5.304, 0.982, 14.766], [9.763, 0.969, 13.415], [5.697, 9.572, 11.103], [8.704, 7.418, 14.634], [8.308, 5.676, 16.093], [1.712, 6.428, 15.854], [7.364, 4.632, 17.182], [10.283, 1.958, 18.532], [3.028, 8.988, 13.43], [8.698, 0.366, 18.551], [2.08, 8.243, 11.764], [0.842, 5.087, 16.616], [2.308, 2.742, 16.513], [9.692, 0.392, 20.557], [0.512, 2.3, 20.121], [2.092, 0.024, 17.557], [1.654, 3.539, 19.718], [4.156, 10.309, 15.807], [8.653, 7.413, 12.576], [6.087, 1.238, 13.062]]}, "run_times": ["melt and quench of 2 cells with the learned potential PET-MAD, 64 runs (170 atoms): 2,502 to 6,261 s each on 4 vCPUs (AMD EPYC, Intel Xeon).", "r²SCAN relaxation, 128 runs (170 atoms): 121 to 1,230 s each on 16 vCPUs (AMD EPYC, Intel Xeon).", "HSE06 single point, 4 runs (170 atoms): 420 to 879 s each on 16 vCPUs (AMD EPYC)."]}